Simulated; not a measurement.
{"what": "the F 1s, Ga 2p and N 1s XPS lines at a defect", "defect": "a vacancy of O", "passivant": "2 F", "place": "0.7 Å into the amorphous SiO₂ from interface 1, the Ga face, (0001), of GaN under SiO₂", "stack": "SiO₂ on the polar faces of GaN", "series": ["XPS lines: the passivants of one O vacancy (at O153, a vacancy of O) in a stack of SiO₂ on the polar faces of GaN, by the passivant"], "model": "The clean cell has 266 atoms and is 11.5 × 11.5 Å in the plane. It repeats 12 Å of GaN and 13 Å of amorphous SiO₂, with no vacuum. In the plane the GaN has r²SCAN's lattice constant (a = 3.184 Å). The film is one small, fully bonded network of about 2.3 g/cm³, which stands in for the glass. Interface 1 has 12 Ga–O bonds to the film. Interface 2 has seven N–Si and four N–Ga bonds to the film, with four Ga atoms in the film beside it. Both faces' bonding was chosen by counting electrons, to fill every bond and to offset the crystal's polarisation. The cell has one threefold Ga atom and three threefold O atoms. The cell is one of 48 networks that were annealed by switching bonds under a model of springs, with six H atoms on chosen sorts of site. The learned potential PET-MAD relaxed the lowest, and r²SCAN chose among eight for a low energy, a clean gap, a small field in the channel and a usual density. The cell was aged until 47 anneals and pushes with PET-MAD proposed nothing that r²SCAN put 0.01 eV lower. r²SCAN then relaxed its atoms and its period. A real interface has many local structures, and this is only one.", "method": "XPS binding energies by ΔSCF in VASP 6.6.1, with plane waves to 420 eV and PAW potentials, in the screened hybrid HSE06, the meta-GGA r²SCAN and the GGA PBEsol, each self-consistent. A binding energy is the total energy with one core electron taken from one atom, less the ground state's, with the atoms held. The valence electrons relax about the hole. The hole is spherical and has no spin, and the other core electrons are frozen, so there are no multiplets, spin–orbit splittings, satellites or widths. The structures were relaxed beforehand in our DFT code's HSE06. The runs have the one k-point (¼, ¼, ¼). The electron leaves the cell, and the hole's periodic images are removed by this study's own solution of Komsa and Pasquarello's model, with the layers' calculated optical permittivities. That leaves a lone hole at its nearest interface, with the thick layer on each side going on for ever, and with any layer of under 8.5 Å between them as it is. No layer has free carriers. The defect has the lowest form that a search found near its site, from starts that were built by rule or proposed by learned potentials. It's named as it was built, and its bonds show what it became. Only a few of the added and near atoms have a hole. Most near ones were picked for a bond to an added atom or for the largest change of their potential in our DFT code, so they aren't typical. Each charge has the spin that a search for lower electronic states found in our DFT code, and keeps it with the hole. Of the charges that stayed at the defect, those given are up to three that HSE06 has lowest as the Fermi level crosses the gap of GaN, with the one at its top, and the neutral one of a bare O vacancy. None under −4 was tried, and those over +4 only for some impurities and added protons. The defect's own images are removed by that model too, with static permittivities, and its cell is lined up with the clean stack at the far atoms. The PAW files are F, Ga_d, H, N, O and Si_GW. VASP's warning from BRMIX comes once, as a charged cell's run starts from neutral atoms' densities, and is harmless there. Where mixing didn't settle, a run went on by direct minimisation, and any error from FEXCP is that first try's.", "known_errors": "Against measurements, this study's HSE06 values (r²SCAN's at metals) were off on average by 0.32 eV (28.4%) in 55 shifts of atoms at interfaces or defects (with the right sign in 50 of the 51 of 0.3 eV or more), 0.33 eV (12.1%) in 16 shifts between layers (with the right sign in 16 of the 16 of 0.3 eV or more) and 0.42 eV (42% of a typical shift of 1 eV) in 38 lines counted from another element's or from a metal's Fermi level. Our marks are 25% with nine right signs in ten for each of the first two groups, and 0.5 eV for the third. By those, the first misses. Without GeO₂'s values, whose miss led us to change Ge's PAW file, the first group was 0.29 eV (26.6%) off, and the first misses. 49 more measured values have no calculated one. A measured peak's assignment to a bonding is itself often inferred, and some were measured on another shell, as Ga's and Ge's 3d. Of the shifts in the first two groups, Ga's 6 were 0.39 eV (55%) off, too small. As a test of the frozen core, HSE06's shifts between gas molecules were set against all-electron ΔSCF in PySCF: F 1s was, on average over 9 shifts, 0.05 eV (3%) off, mostly too large; Ga 2p was, on average over 2 shifts, 0.08 eV (5%) too large; N 1s was, on average over 5 shifts, 0.07 eV (2%) off. In r²SCAN, a cell of twice the area moved six shifts in three clean stacks by up to 0.04 eV (4% of a shift of 1 eV), and a 4 × 4 mesh of k-points by up to 0.01. A shift between two layers includes this model's interface dipole. Its error can only be judged from the band offsets, which have the functional's own error too. In our DFT code's HSE06 its barrier for holes from GaN into amorphous SiO₂, at its (0001) face, is 1.16 eV (53%) under the median of 4 laboratories' measurements, which span 1.4 eV. In our DFT code's HSE06 its barrier for holes from GaN into amorphous SiO₂, at its (000-1) face, is 1.60 eV (60%) under the median of 2 laboratories' measurements, which span 1.1 eV. Over this study's defects the size checks average 0.02, 0.03 and 0.07 eV at charges 0, ±1 and ±2 (about 9, 3 and 6% of the initial-state changes), though far-reaching forms have none. At ±3 and ±4, where few have one, the correction for the defect's images averages 0.4 eV (25%). No higher charge has one, so those are the least sure. ", "conventions": "A shift is positive where the binding energy is higher, and counts from a layer's mean line in the clean stack: Ga 2p and N 1s from that of the GaN. A mean line is that of the layer's regular inner atoms, with their mean initial state and the mean screening of up to three of them. A shift's initial-state part is that of the core's Kohn–Sham level in the ground state, and its final-state part is the rest, which comes from how the hole is screened. Each binding energy is calculated as a difference from the same line in a gas, and put on an absolute scale by the measured F 1s at 694.23 eV in HF (as given in Huang, J. Chem. Theory Comput., 20, 7990, 2024) and N 1s at 405.56 eV in NH₃ (as given in Huang, J. Chem. Theory Comput., 20, 7990, 2024). A shift uses no measured value. The valence edge of GaN is its bulk's, at the layer's middle in the clean stack, in each functional's own bands, and a crystal's includes spin–orbit coupling. Its distance from this cell's last filled level is our DFT code's, with r²SCAN's for PBEsol. A measurement from the Fermi level is higher by that level's height over the edge. An IAO charge is an atom's charge in our DFT code's intrinsic atomic orbitals, in HSE06, without the hole. Atoms keep their numbers in the clean stack. A depth counts from the plane that divides two layers, which an interface's own atoms can lie on either side of. Interface 1 is the Ga face, (0001), of GaN under SiO₂. Interface 2 is the N face, (000-1), of GaN under SiO₂. Added atoms follow the last. A change is an atom's binding energy with the defect, less its own in the clean stack. Places in Å count from the defect's centre, with z across the layers.", "mean_lines_of_the_clean_stack": [{"line": "Ga 2p", "layer": "GaN", "inner_atoms": 45, "of_which_a_hole_counts_in_the_mean": 1, "shift_eV": "the zero", "Ga 2p binding energy from the valence edge of GaN, less that of gaseous GaCl₃ from the vacuum, eV": {"HSE06": -11.11, "r²SCAN": -10.52, "PBEsol": -10.16}, "standard_deviation_of_their_initial_state_shifts_in_PBEsol_eV": 0.11, "slope_of_the_layer's_initial_state_shifts_along_z_in_PBEsol_eV_per_nm": -0.02, "part of the line that is screening by the other layers, in the continuum model, eV": 0.05}, {"line": "N 1s", "layer": "GaN", "inner_atoms": 45, "of_which_a_hole_counts_in_the_mean": 1, "shift_eV": "the zero", "N 1s binding energy from the valence edge of GaN, eV": {"HSE06": 395.29, "r²SCAN": 395.77, "PBEsol": 396.26}, "standard_deviation_of_their_initial_state_shifts_in_PBEsol_eV": 0.08, "slope_of_the_layer's_initial_state_shifts_along_z_in_PBEsol_eV_per_nm": -0.02, "part of the line that is screening by the other layers, in the continuum model, eV": 0.05}], "the_same_atoms_in_the_clean_stack": [{"atom": "Ga136", "place": "0.8 Å into the GaN from interface 1", "bonds_angstrom": {"N129": 1.903, "N121": 1.941, "N122": 1.974, "O153": 2.153}, "iao_charge": 0.96, "Ga 2p shift, eV": {"HSE06": 0.77, "r²SCAN": 0.69, "PBEsol": 0.64}, "parts_of_PBEsol's_shift_eV": {"initial_state": 0.45, "final_state": 0.19}}, {"atom": "N122", "place": "1.3 Å into the GaN from interface 1", "bonds_angstrom": {"Ga148": 1.942, "Ga136": 1.974, "Ga138": 1.992, "Ga107": 2.023}, "iao_charge": -0.83, "N 1s shift, eV": {"HSE06": 0.17, "r²SCAN": 0.16, "PBEsol": 0.14}, "parts_of_PBEsol's_shift_eV": {"initial_state": 0.22, "final_state": -0.08}}], "with_the_defect": [{"charge": "0", "net_spin_moment_mu_B": 0, "Fermi levels at which our DFT code's HSE06 has it lowest of the charges that stayed at the defect, in eV over the valence edge of GaN where that layer comes nearest, in a gap of 3.21 eV": [0.0, 3.21], "place": "0.9 Å into the amorphous SiO₂ from interface 1", "new_bonds_angstrom": {"Ga136–F268": 1.77, "Ga150–F267": 2.06, "Si185–F267": 1.68}, "atoms_with_a_hole": [{"atom": "F267", "which": "added", "place": "1.0 Å into the amorphous SiO₂ from interface 1", "bonds_angstrom": {"Si185": 1.685, "Ga150": 2.058}, "bond_angles_degrees": [120], "iao_charge": -0.46, "F 1s binding energy from the valence edge of GaN, eV": {"HSE06": 684.58, "r²SCAN": 685.21, "PBEsol": 685.32}}, {"atom": "F268", "which": "added", "place": "1.0 Å into the amorphous SiO₂ from interface 1", "bonds_angstrom": {"Ga136": 1.772}, "iao_charge": -0.55, "F 1s binding energy from the valence edge of GaN, eV": {"HSE06": 681.54, "r²SCAN": 682.22, "PBEsol": 682.45}}, {"atom": "Ga136", "which": "bonded to the added F", "place": "0.8 Å into the GaN from interface 1", "bonds_angstrom": {"F268": 1.772, "N122": 1.932, "N129": 1.946, "N121": 1.957}, "iao_charge": 1.0, "Ga 2p shift, eV": {"HSE06": 0.0, "r²SCAN": -0.02, "PBEsol": -0.04}, "parts_of_PBEsol's_shift_eV": {"initial_state": -0.45, "final_state": 0.41}, "change_eV": {"HSE06": -0.77, "r²SCAN": -0.71, "PBEsol": -0.69}, "parts_of_PBEsol's_change_eV": {"initial_state": -0.91, "final_state": 0.22}}, {"atom": "N122", "which": "3.9 Å from the defect's centre", "place": "1.4 Å into the GaN from interface 1", "bonds_angstrom": {"Ga148": 1.928, "Ga136": 1.932, "Ga107": 1.943, "Ga138": 1.966}, "iao_charge": -0.86, "N 1s shift, eV": {"HSE06": -0.14, "r²SCAN": -0.13, "PBEsol": -0.13}, "parts_of_PBEsol's_shift_eV": {"initial_state": -0.23, "final_state": 0.1}, "change_eV": {"HSE06": -0.31, "r²SCAN": -0.29, "PBEsol": -0.27}, "parts_of_PBEsol's_change_eV": {"initial_state": -0.45, "final_state": 0.18}}], "near_atoms_angstrom": {"F267": [-0.67, -0.89, 0.14], "F268": [0.88, 1.27, 0.06], "Si185": [-1.62, 0.12, 1.09], "Ga136": [0.94, 1.05, -1.7], "O228": [-0.75, 0.87, 2.2], "N129": [-0.8, 0.46, -2.34], "Ga150": [-1.21, -1.32, -1.8], "O238": [-2.31, 1.1, 0.06], "N121": [2.3, -0.29, -2.13], "Ga142": [1.88, -2.12, -1.49], "Ga145": [-2.18, 1.69, -1.66], "O243": [-2.58, -1.02, 1.66], "O154": [2.09, -2.5, 0.27], "N135": [0.09, -2.68, -2.14], "Si189": [-0.34, 2.41, 2.6], "O226": [1.23, 2.7, 2.44], "N122": [1.31, 2.84, -2.31], "O242": [-1.05, 3.45, 1.59], "Si204": [-3.83, -1.91, 1.08], "H156": [3.11, 3.28, -0.11], "Ga138": [3.08, 3.34, -1.63]}, "PBEsol's initial-state changes of the near atoms' lines, with no hole, eV": {"Si185 2p": 0.64, "Ga136 2p": -0.91, "O228 1s": 0.22, "N129 1s": 0.41, "Ga150 2p": 0.28, "O238 1s": 0.32, "N121 1s": -0.16, "Ga142 2p": 0.02, "Ga145 2p": 0.23, "O243 1s": 0.03, "O154 1s": 0.03, "N135 1s": 0.07, "Si189 2p": 0.08, "O226 1s": -0.11, "N122 1s": -0.45, "O242 1s": 0.0, "Si204 2p": 0.05, "Ga138 2p": -0.15}}], "agreement_of_the_functionals_on_the_changes": {"margin": 0.1, "all methods": {"on_each_atom's_sign": {"agree": 2, "disagree": 0}, "on_each_pair's_order": {"agree": 1, "disagree": 0}}, "r²SCAN against HSE06": {"on_each_atom's_sign": {"agree": 2, "disagree": 0}, "on_each_pair's_order": {"agree": 1, "disagree": 0}, "mean_difference": 0.04, "mean_absolute_difference_as_percent_of_the_mean_size": 7.4, "mean_absolute_difference_in_changes_between_atoms_as_percent_of_their_mean_size": 8.7}, "PBEsol against HSE06": {"on_each_atom's_sign": {"agree": 2, "disagree": 0}, "on_each_pair's_order": {"agree": 1, "disagree": 0}, "mean_difference": 0.06, "mean_absolute_difference_as_percent_of_the_mean_size": 11.1, "mean_absolute_difference_in_changes_between_atoms_as_percent_of_their_mean_size": 8.7}}, "median minutes for one hole on 32 CPUs, with each functional starting from the last one's orbitals": {"PBEsol": 6.5, "r²SCAN": 6.3, "HSE06": 52.0}, "run_times": ["single points of the ground state in VASP, in PBEsol, then r²SCAN, then HSE06, 2 runs (266 to 267 atoms): 4,218 to 11,009 s each on 32 vCPUs (AMD EPYC, Intel Xeon).", "single points with a core hole in VASP, in PBEsol, then r²SCAN, then HSE06, 8 runs (266 to 267 atoms): 2,831 to 5,504 s each on 32 vCPUs (AMD EPYC, Intel Xeon)."]}